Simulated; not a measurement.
{"material": "Pt₃Te₄ on 4H-SiC(000-1)", "family": "contacts to silicon carbide", "design": {"semiconductor": "4H-SiC", "face": "(000-1)", "contact": "Pt3Te4"}, "name": "Pt₃Te₄ on 4H-SiC(000-1)", "semiconductor": "4H-SiC", "semiconductor_face": "(000-1)", "contact": "Pt3Te4", "contact_structure": "relaxed from COD 8104024", "contact_space_group": "R-3m", "spin": "none, so any magnetic order is left out", "terminating_element": null, "segregated_element": null, "method": "Periodic cells of alternating semiconductor and contact, each with two interfaces and its own orientation of the contact, which takes the strain. The learned potential PET-MAD chose each cell's endings and arrangement. Our DFT code then relaxed all but the semiconductor's middle in r²SCAN (PAW, 480 eV). A barrier joins r²SCAN's Fermi level to the bulk's HSE06 band edges through the electrostatic potential in that middle, with spin–orbit coupling in the valence edge. It is the named face's, and the interface energy is the mean of that face's and the opposite one's. The interface energy is against the bulk semiconductor and the strained contact, whose strain energy is the learned potential's, at the chemical potentials given, which are in the middle of any range that is left free, and against the pure element for any added atoms. That with no reservoir has each cell at the potentials that favour it least, of those that the two crystals allow. A relaxation has settled once its forces are under 0.12 eV/Å and the next step promises under 0.03 eV, or once they are under 0.35 eV/Å and two steps have gained under 0.03 eV.", "check_against_measurements": {"summary": "This method failed its comparison with measurements on such contacts. Against 8 published barriers of cleanly laid or reacted contacts on bare 6H-SiC, it was 0.39 eV off (root mean square), and 0.18 eV too high on average. Seven more, on oxygen-covered 3C-SiC, were 0.71 eV too low. Over all 15, the difference between two contacts was 0.51 eV off, which is worse than the 0.41 eV of predicting none, and had the right sign in only 12 of 23 pairs that differ by 0.2 eV or more. Most compounds, and interface energies, are unchecked. The calculated gaps are 0.11 to 0.14 eV under the measured ones in Hara's thesis (Kyoto University). So these values are this method's, and aren't known to be a real contact's.", "properties": {}}, "notes": ["with one cell, the barrier is that of the arrangement found, and another search could give a different one", "on this polar face the barrier is rough, as the potential's slope in the semiconductor's middle is followed in a straight line to the face", "every interface is clean and at 0 K; the search lets the outer 3 to 4 Å of each crystal mix, which for a reactive metal can take up most or all of the contact, as that may be only 11 Å thick", "the search is short and can miss the lowest arrangement, and the barriers have no image lowering or band bending", "the k-mesh is shifted to leave out the zone's centre, so states at a band's very edge aren't sampled; a negative barrier means that the Fermi level lies in the band, and its size is rough", "VASP supplied the band edges' small steps from the k-mesh to the true extrema, and the spin–orbit shift", "the search could add or remove outer atoms, so the element that meets the contact needn't be the one that usually ends this face"], "electron_barrier_eV": 1.52, "hole_barrier_eV": 1.61, "hse06_band_gap_eV": 3.14, "interface_energy_J_per_m2": 0.78, "interface_energy_with_no_reservoir_J_per_m2": 1.25, "values_are": "means over the cells", "cells_without_a_result": 0, "barrier_standard_error_eV": 0.27, "barrier_standard_error_is": "from the 0.27 eV by which such a contact's cells usually scatter", "chemical_potentials_against_the_elements_eV": {"Si": -0.36, "C": -0.36, "Pt": -0.49, "Te": -0.36}, "cells": [{"contact_face": "(0001)", "contact_strains_percent": [1.5, 1.5], "area_angstrom2": 57.4, "formula": "C56Pt23Si64Te32", "electron_barrier_eV": 1.52, "hole_barrier_eV": 1.61, "interface_energy_J_per_m2": 0.78, "rough_electron_barrier_at_the_opposite_face_eV": 1.11, "k_mesh": [4, 4, 1], "largest_force_eV_per_angstrom": 0.102, "relaxation_settled": true, "thickest_mixed_layer_angstrom": 0.0, "contact_atoms": 55, "contact_atoms_over_3.6_angstrom_from_the_semiconductors": 40, "structure_from_the_learned_potential": {"lattice_angstrom": [[6.152, 5.327, 0.0], [-7.689, 2.664, 0.0], [0.51, 0.157, 48.606]], "species": ["Te", "Te", "Te", "Te", "Pt", "Pt", "Pt", "Si", "Si", "Si", "Si", "Si", "Si", "Si", "Si", "C", "C", "C", "C", "C", "C", "C", "Si", "Si", "Si", "Si", "Si", "Si", "Si", "C", "C", "C", "C", "C", "C", "C", "Si", "Si", "Si", "Si", "Si", "Si", "Si", "C", "C", "C", "C", "C", "C", "C", "Si", "Si", "Si", "Si", "Si", "Si", "Si", "C", "C", "C", "C", "C", "C", "C", "Si", "Si", "Si", "Si", "Si", "Si", "Si", "C", "C", "C", "C", "C", "C", "C", "Si", "Si", "Si", "Si", "Si", "Si", "Si", "C", "C", "C", "C", "C", "C", "C", "Si", "Si", "Si", "Si", "Si", "Si", "Si", "C", "C", "C", "C", "C", "C", "C", "Si", "Si", "Si", "Si", "Si", "Si", "Si", "C", "C", "C", "C", "C", "C", "C", "Si", "Si", "Si", "Si", "Si", "Si", "Si", "Pt", "Pt", "Pt", "Pt", "Te", "Te", "Te", "Te", "Te", "Te", "Te", "Te", "Pt", "Pt", "Pt", "Pt", "Te", "Te", "Te", "Te", "Te", "Te", "Te", "Te", "Pt", "Pt", "Pt", "Pt", "Pt", "Pt", "Pt", "Pt", "Te", "Te", "Te", "Te", "Te", "Te", "Te", "Te", "Pt", "Pt", "Pt", "Pt", "Te", "Te", "Te", "Te"], "cartesian_positions_angstrom": [[-5.355, 3.571, -15.004], [2.898, 5.03, -12.95], [-1.053, 2.327, -12.94], [-0.724, 5.601, -12.938], [-7.111, 2.833, -12.71], [1.622, 2.672, -12.709], [-3.355, 5.338, -12.675], [-4.695, 3.37, -12.613], [-7.644, 2.666, -10.441], [1.552, 2.683, -10.397], [-3.083, 5.328, -10.386], [-0.064, 5.338, -10.388], [3.074, 5.305, -10.389], [-1.512, 2.639, -10.38], [-4.6, 2.68, -10.356], [1.515, 6.209, -9.831], [-1.531, 0.867, -9.802], [-0.004, 3.564, -9.782], [-3.043, 3.538, -9.772], [-1.559, 6.23, -9.746], [3.076, 3.557, -9.735], [-6.138, 3.572, -9.724], [-1.536, 0.881, -7.883], [1.528, 6.217, -7.884], [-0.003, 3.559, -7.869], [-3.065, 3.553, -7.863], [-1.545, 6.225, -7.86], [3.079, 3.554, -7.852], [-6.147, 3.56, -7.851], [-3.078, 1.771, -7.275], [-0.007, 1.782, -7.26], [1.535, 4.446, -7.261], [-0.0, 7.106, -7.255], [-1.536, 4.445, -7.252], [-4.605, 4.441, -7.246], [4.611, 4.446, -7.244], [-0.002, 1.78, -5.353], [1.537, 4.444, -5.353], [-4.61, 4.441, -5.347], [4.614, 4.444, -5.347], [-3.076, 1.774, -5.358], [-1.537, 4.442, -5.349], [0.002, 7.104, -5.351], [-6.153, 3.554, -4.726], [3.075, 3.554, -4.724], [-3.074, 3.55, -4.726], [-1.538, 6.218, -4.723], [-1.538, 0.892, -4.724], [0.001, 3.555, -4.725], [1.539, 6.217, -4.725], [-6.152, 3.552, -2.832], [3.076, 3.552, -2.832], [-3.076, 3.552, -2.832], [-1.538, 6.215, -2.832], [-1.538, 0.888, -2.832], [0.0, 3.552, -2.832], [1.538, 6.215, -2.832], [-4.614, 2.664, -2.209], [-3.076, 5.327, -2.209], [-1.538, 2.664, -2.209], [0.0, 5.327, -2.209], [0.0, 0.0, -2.209], [1.538, 2.664, -2.209], [3.076, 5.327, -2.209], [-4.614, 2.664, -0.315], [-3.076, 5.327, -0.315], [-1.538, 2.664, -0.315], [0.0, 5.327, -0.315], [0.0, 0.0, -0.315], [1.538, 2.664, -0.315], [3.076, 5.327, -0.315], [-6.152, 3.552, 0.315], [3.076, 3.552, 0.315], [-3.076, 3.552, 0.315], [-1.538, 6.215, 0.315], [-1.538, 0.888, 0.315], [0.0, 3.552, 0.315], [1.538, 6.215, 0.315], [-6.152, 3.552, 2.203], [3.076, 3.552, 2.203], [-3.076, 3.552, 2.203], [-1.538, 6.215, 2.203], [-1.538, 0.888, 2.203], [0.0, 3.552, 2.203], [1.538, 6.215, 2.203], [0.0, 1.776, 2.826], [1.538, 4.44, 2.826], [-4.614, 4.44, 2.826], [4.614, 4.44, 2.826], [-3.076, 1.776, 2.826], [-1.538, 4.44, 2.826], [0.0, 7.103, 2.826], [0.004, 1.786, 4.722], [1.545, 4.43, 4.721], [-4.625, 4.438, 4.722], [4.612, 4.422, 4.728], [-3.076, 1.775, 4.696], [-1.523, 4.446, 4.728], [-0.014, 7.112, 4.729], [-6.168, 3.562, 5.392], [3.074, 3.531, 5.392], [-3.073, 3.559, 5.302], [-1.538, 6.215, 5.402], [-1.533, 0.88, 5.303], [0.018, 3.559, 5.391], [1.53, 6.213, 5.303], [-1.531, 0.88, 7.162], [-3.076, 3.559, 7.161], [1.529, 6.209, 7.162], [0.019, 3.564, 7.312], [3.078, 3.526, 7.314], [-6.173, 3.559, 7.314], [-1.539, 6.213, 7.322], [-1.542, 2.647, 7.749], [-4.599, 2.664, 7.751], [3.066, 5.335, 7.752], [0.029, 5.348, 7.944], [-0.035, 0.012, 7.944], [-3.072, 5.287, 7.944], [1.537, 2.662, 8.028], [-1.908, 2.681, 9.57], [3.279, 5.634, 9.575], [-4.448, 2.333, 9.576], [0.31, 5.78, 9.814], [5.602, 5.374, 9.814], [-2.839, 4.826, 9.814], [1.539, 2.665, 9.977], [-0.423, 2.001, 11.167], [-4.596, 3.963, 11.168], [1.937, 4.698, 11.17], [-1.542, 6.216, 11.187], [-3.086, 1.783, 12.501], [3.834, 3.416, 12.724], [-6.66, 2.963, 12.725], [-0.264, 4.284, 12.728], [1.539, 2.665, 15.405], [-2.323, 3.995, 15.407], [4.622, 5.344, 15.407], [0.781, 6.646, 15.406], [-0.77, 2.233, 16.777], [-4.623, 3.546, 16.777], [2.319, 4.88, 16.777], [-1.537, 6.217, 16.769], [-3.838, 5.757, 18.128], [0.012, 4.457, 18.128], [-6.939, 3.112, 18.128], [-3.076, 1.778, 18.129], [1.545, 2.664, 20.961], [-2.3, 3.996, 20.961], [4.621, 5.328, 20.961], [0.776, 6.659, 20.961], [-0.762, 2.219, 22.143], [-4.607, 3.551, 22.143], [2.313, 4.883, 22.143], [-1.531, 6.215, 22.144], [-3.837, 5.77, 23.591], [0.008, 4.438, 23.591], [-6.911, 3.106, 23.591], [-3.068, 1.774, 23.59], [1.547, 2.663, 24.781], [-2.298, 3.995, 24.78], [4.624, 5.326, 24.778], [0.778, 6.658, 24.78], [-0.763, 2.213, 27.619], [-4.606, 3.548, 27.627], [2.319, 4.88, 27.622], [-1.533, 6.214, 27.617], [-3.067, 1.774, 28.981], [-6.914, 3.102, 28.977], [0.007, 4.437, 28.966], [-3.834, 5.767, 28.979], [1.543, 2.662, 30.342], [-2.29, 3.995, 30.346], [4.622, 5.324, 30.352], [0.774, 6.648, 30.343]]}, "structure_relaxed_in_r2scan": {"lattice_angstrom": [[6.152, 5.327, 0.0], [-7.689, 2.664, 0.0], [0.747, 0.334, 48.216]], "species": ["Te", "Te", "Te", "Te", "Pt", "Pt", "Pt", "Si", "Si", "Si", "Si", "Si", "Si", "Si", "Si", "C", "C", "C", "C", "C", "C", "C", "Si", "Si", "Si", "Si", "Si", "Si", "Si", "C", "C", "C", "C", "C", "C", "C", "Si", "Si", "Si", "Si", "Si", "Si", "Si", "C", "C", "C", "C", "C", "C", "C", "Si", "Si", "Si", "Si", "Si", "Si", "Si", "C", "C", "C", "C", "C", "C", "C", "Si", "Si", "Si", "Si", "Si", "Si", "Si", "C", "C", "C", "C", "C", "C", "C", "Si", "Si", "Si", "Si", "Si", "Si", "Si", "C", "C", "C", "C", "C", "C", "C", "Si", "Si", "Si", "Si", "Si", "Si", "Si", "C", "C", "C", "C", "C", "C", "C", "Si", "Si", "Si", "Si", "Si", "Si", "Si", "C", "C", "C", "C", "C", "C", "C", "Si", "Si", "Si", "Si", "Si", "Si", "Si", "Pt", "Pt", "Pt", "Pt", "Te", "Te", "Te", "Te", "Te", "Te", "Te", "Te", "Pt", "Pt", "Pt", "Pt", "Te", "Te", "Te", "Te", "Te", "Te", "Te", "Te", "Pt", "Pt", "Pt", "Pt", "Pt", "Pt", "Pt", "Pt", "Te", "Te", "Te", "Te", "Te", "Te", "Te", "Te", "Pt", "Pt", "Pt", "Pt", "Te", "Te", "Te", "Te"], "cartesian_positions_angstrom": [[-5.491, 3.4, -14.997], [2.868, 5.067, -12.941], [-1.003, 2.335, -12.94], [-0.723, 5.606, -12.947], [-7.146, 2.823, -12.72], [1.639, 2.698, -12.708], [-3.317, 5.375, -12.669], [-4.683, 3.419, -12.63], [-7.648, 2.662, -10.445], [1.559, 2.678, -10.4], [-3.085, 5.326, -10.386], [-0.059, 5.33, -10.389], [3.071, 5.297, -10.394], [-1.51, 2.636, -10.386], [-4.608, 2.675, -10.382], [1.519, 6.207, -9.826], [-1.533, 0.865, -9.797], [0.001, 3.557, -9.776], [-3.048, 3.537, -9.778], [-1.557, 6.225, -9.742], [3.08, 3.554, -9.724], [-6.136, 3.567, -9.729], [-1.535, 0.876, -7.889], [1.525, 6.213, -7.891], [-0.003, 3.558, -7.874], [-3.066, 3.548, -7.874], [-1.546, 6.224, -7.864], [3.08, 3.555, -7.854], [-6.144, 3.558, -7.863], [-3.078, 1.766, -7.27], [-0.003, 1.779, -7.258], [1.534, 4.443, -7.249], [0.0, 7.105, -7.247], [-1.538, 4.443, -7.245], [-4.602, 4.44, -7.242], [4.613, 4.444, -7.231], [-0.004, 1.776, -5.358], [1.535, 4.442, -5.352], [-4.608, 4.438, -5.351], [4.614, 4.443, -5.344], [-3.078, 1.774, -5.362], [-1.537, 4.439, -5.352], [-0.0, 7.104, -5.352], [-6.152, 3.555, -4.724], [3.074, 3.552, -4.721], [-3.073, 3.548, -4.722], [-1.538, 6.214, -4.72], [-1.541, 0.892, -4.722], [-0.0, 3.55, -4.721], [1.538, 6.217, -4.722], [-6.152, 3.552, -2.832], [3.076, 3.552, -2.832], [-3.076, 3.552, -2.832], [-1.538, 6.215, -2.832], [-1.538, 0.888, -2.832], [0.0, 3.552, -2.832], [1.538, 6.215, -2.832], [-4.614, 2.664, -2.209], [-3.076, 5.327, -2.209], [-1.538, 2.664, -2.209], [0.0, 5.327, -2.209], [0.0, 0.0, -2.209], [1.538, 2.664, -2.209], [3.076, 5.327, -2.209], [-4.614, 2.664, -0.315], [-3.076, 5.327, -0.315], [-1.538, 2.664, -0.315], [0.0, 5.327, -0.315], [0.0, 0.0, -0.315], [1.538, 2.664, -0.315], [3.076, 5.327, -0.315], [-6.152, 3.552, 0.315], [3.076, 3.552, 0.315], [-3.076, 3.552, 0.315], [-1.538, 6.215, 0.315], [-1.538, 0.888, 0.315], [0.0, 3.552, 0.315], [1.538, 6.215, 0.315], [-6.152, 3.552, 2.203], [3.076, 3.552, 2.203], [-3.076, 3.552, 2.203], [-1.538, 6.215, 2.203], [-1.538, 0.888, 2.203], [0.0, 3.552, 2.203], [1.538, 6.215, 2.203], [0.0, 1.776, 2.826], [1.538, 4.44, 2.826], [-4.614, 4.44, 2.826], [4.614, 4.44, 2.826], [-3.076, 1.776, 2.826], [-1.538, 4.44, 2.826], [0.0, 7.103, 2.826], [0.006, 1.788, 4.723], [1.546, 4.436, 4.724], [-4.623, 4.442, 4.723], [4.617, 4.426, 4.729], [-3.073, 1.777, 4.702], [-1.526, 4.447, 4.727], [-0.011, 7.113, 4.727], [-6.164, 3.561, 5.385], [3.078, 3.54, 5.385], [-3.075, 3.56, 5.306], [-1.534, 6.215, 5.394], [-1.529, 0.883, 5.307], [0.014, 3.566, 5.381], [1.531, 6.219, 5.309], [-1.526, 0.884, 7.167], [-3.069, 3.561, 7.167], [1.537, 6.22, 7.17], [0.01, 3.574, 7.296], [3.084, 3.536, 7.305], [-6.168, 3.556, 7.304], [-1.532, 6.215, 7.318], [-1.544, 2.65, 7.764], [-4.592, 2.671, 7.769], [3.07, 5.346, 7.759], [0.038, 5.36, 7.939], [-0.032, 0.01, 7.935], [-3.063, 5.291, 7.932], [1.529, 2.668, 7.978], [-1.875, 2.688, 9.6], [3.289, 5.6, 9.588], [-4.454, 2.383, 9.612], [0.342, 5.776, 9.818], [5.618, 5.34, 9.811], [-2.835, 4.841, 9.804], [1.49, 2.664, 9.879], [-0.355, 1.949, 11.157], [-4.647, 4.114, 11.122], [1.933, 4.6, 11.148], [-1.503, 6.192, 11.192], [-2.92, 1.455, 12.576], [3.914, 3.42, 12.772], [-6.578, 2.948, 12.748], [-0.248, 4.255, 12.751], [1.677, 2.65, 15.46], [-2.161, 3.978, 15.481], [4.773, 5.316, 15.484], [0.919, 6.624, 15.458], [-0.626, 2.208, 16.816], [-4.487, 3.528, 16.805], [2.452, 4.858, 16.816], [-1.388, 6.188, 16.821], [-3.7, 5.737, 18.16], [0.157, 4.416, 18.179], [-6.794, 3.082, 18.16], [-2.948, 1.76, 18.161], [1.542, 2.638, 20.976], [-2.306, 3.968, 20.973], [4.617, 5.3, 20.977], [0.771, 6.63, 20.975], [-0.764, 2.193, 22.151], [-4.609, 3.523, 22.151], [2.311, 4.858, 22.154], [-1.534, 6.188, 22.152], [-3.832, 5.745, 23.595], [0.014, 4.415, 23.597], [-6.908, 3.081, 23.595], [-3.061, 1.751, 23.596], [1.554, 2.638, 24.779], [-2.291, 3.97, 24.779], [4.628, 5.302, 24.78], [0.787, 6.636, 24.78], [-0.904, 2.174, 27.534], [-4.747, 3.513, 27.548], [2.182, 4.847, 27.533], [-1.673, 6.18, 27.536], [-3.207, 1.736, 28.892], [-7.055, 3.068, 28.891], [-0.134, 4.401, 28.86], [-3.976, 5.735, 28.891], [1.39, 2.634, 30.236], [-2.424, 3.96, 30.241], [4.478, 5.288, 30.251], [0.627, 6.606, 30.242]]}}], "notes_on_the_results": {"notes": ["the search could add or remove atoms at the chemical potentials given, as if from a reservoir, and the interface energy includes what that gained; had the two crystals been their only source, with pure elements left over, the same cells would give 1.25 J/m², or less if those elements reacted in turn"]}, "run_times": ["structure search with the learned potential PET-MAD (175 atoms): 833 s on 16 vCPUs (AMD EPYC).", "r²SCAN relaxation in our DFT code (175 atoms): 831 s on 16 vCPUs (Intel Xeon).", "r²SCAN single point in our DFT code (175 atoms): 777 s on 16 vCPUs (AMD EPYC)."]}